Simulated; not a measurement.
{"formula": "Na3BiHg2O6", "space_group": "C2/m", "property": "relaxed structure and formation energy", "method": {"name": "r²SCAN", "program": "dft", "known_error": "On oxides and halides in our tests, it missed measured formation enthalpies by 0.07 eV per atom and volumes by 1% on average. Its competing phases and elements may have used any of our builds. Put on one zero, their energies agreed within 0.13 meV per atom in nine of ten, but about one magnetic run in fifty ended in another state."}, "notes": ["A learned potential took the relaxation's first steps, and DFT finished it. No distortion of lower symmetry was looked for, except any that an order of spins or orbitals brings, so the crystal may be unstable against one.", "The values with spin–orbit coupling rest on a further run, with no atom moved. All the others leave it out. In our tests on four compounds of Pb, formation energies lay 0.12 eV per atom below measured enthalpies on average without the coupling, and 0.03 below with it.", "The hull is built from a list of measured and predicted phases of these elements, in the same method. Most of those were relaxed by a learned potential and then loosely by DFT, which in a few left the potential's cell as it was.", "Without spin–orbit coupling, which lowers free atoms of Tl, Pb, Bi and Po, the cohesive energy is too high.", "A label such as Na1 counts that element's sites, in the structure's order.", "The formation energy is relative to bcc Na, rhombohedral Bi, solid Hg and O₂ molecules.", "Our list of phases has no other structure of this formula, so none was compared."], "caution": "Some of these results are doubtful; see the notes after them.", "structure": {"cell": {"a": 5.982, "b": 10.066, "c": 5.856, "beta": 112.16}, "sites": [["Na", "2a", 0, 0, 0], ["Na", "4g", 0, 0.3279, 0], ["Bi", "2d", 0, 0.5, 0.5], ["Hg", "4h", 0, 0.1679, 0.5], ["O", "4i", 0.2741, 0, 0.7104], ["O", "8j", 0.2194, 0.3496, 0.7349]], "relaxed_in": "r²SCAN", "before_relaxation": {"source": "a calculated one from the Alexandria database", "space_group": "C2/m", "cell": {"a": 6.079, "b": 10.227, "c": 5.974, "beta": 112.08}, "sites": [["Na", "2a", 0, 0, 0], ["Na", "4g", 0, 0.3293, 0], ["Bi", "2d", 0, 0.5, 0.5], ["Hg", "4h", 0, 0.1683, 0.5], ["O", "4i", 0.2729, 0, 0.7097], ["O", "8j", 0.2192, 0.3495, 0.7354]]}}, "values": {"formation_energy_eV_per_atom": -1.12, "energy_above_hull_meV_per_atom": 33, "cohesive_energy_eV_per_atom": 3.08, "band_gap_eV": 0.54, "gap_is_direct": false, "least_direct_gap_eV": 0.6, "density_g_per_cm3": 7.88, "volume_Å3_per_atom": 13.61, "magnetic_order": "none", "formation_energy_with_spin_orbit_eV_per_atom": -1.077, "band_gap_with_spin_orbit_eV": 0.51, "least_direct_gap_with_spin_orbit_eV": 0.59, "dimensions_of_bonding": 3, "is_polar": false, "nearest_neighbours_Å": {"Bi–O": 2.13, "Hg–O": 2.35, "Na–O": 2.36}, "neighbours": {"Na1": "6 O (4 at 2.36 and 2 at 2.77 Å) [NaO₆ octahedron, uneven bonds, angles 80 to 100°]", "Na2": "6 O (2 at 2.39, 2 at 2.44 and 2 at 2.54 Å) [NaO₆ octahedron, angles 77 to 95°]", "Bi": "6 O (4 at 2.13 and 2 at 2.14 Å) [BiO₆ octahedron]", "Hg": "6 O (2 at 2.35, 2 at 2.37 and 2 at 2.55 Å) [HgO₆ octahedron, angles 76 to 98°]", "O1": "1 Bi at 2.14 Å, 2 Hg at 2.35 Å and 3 Na (2 at 2.44 and 1 at 2.77 Å)", "O2": "1 Bi at 2.13 Å, 3 Na (1 at 2.36, 1 at 2.39 and 1 at 2.54 Å) and 2 Hg at 2.37 and 2.55 Å"}, "shortest_distances_of_other_pairs_Å": {"Na–Na": 3.3, "Na–Bi": 3.3, "Na–Hg": 3.3, "Bi–Hg": 3.34, "Hg–Hg": 3.38}, "lowest_mixture_of_other_formulas": [{"formula": "Na3BiO4", "space_group": "P2/c", "share_of_atoms": 0.667, "formation_energy_eV_per_atom": -1.527, "structure_is_from": "the Materials Project"}, {"formula": "HgO", "space_group": "Pnma", "share_of_atoms": 0.333, "formation_energy_eV_per_atom": -0.403, "structure_is_from": "the Materials Project"}], "energy_above_that_mixture_meV_per_atom": 33}, "notes_on_the_results": {"notes": ["With a gap as narrow as this crystal's, r²SCAN can put the wrong valley lowest, as it does in Ge.", "Through its 6 O, each Na shares edges with 6 Na, 2 Bi and 4 Hg, and corners with 2 Bi and 4 Hg. Through its 6 O, Bi shares edges with 6 Na and 6 Hg, and corners with 6 Na. Through its 6 O, Hg shares edges with 6 Na, 3 Bi and 3 Hg, and corners with 6 Na.", "No moments survive from a start with parallel spins.", "The band gap is indirect, from a point near k = (0.17, 0, 0.43) to Γ. The least direct gap lies at Γ. Here k is in the reciprocal axes of the conventional cell.", "Spin–orbit coupling changes the gap by at most a third, and on average narrows the direct gaps by under a third of the least one, so the bands are taken not to be inverted by it.", "At its size, the gap in r²SCAN is typically 20 to 40% too narrow, by our tests, and can be under half the real one."]}, "run_times": {"relaxation_and_ground_state": ["The learned potential PET-MAD, first guess at the structure, which DFT may not use (12 atoms): 12 s on 4 vCPUs (AMD EPYC).", "r²SCAN single point, 4 runs (12 atoms): from 9 s (84 k-points) to 31 s (256 k-points) on 4 vCPUs (Intel Xeon), summing to 93 s.", "r²SCAN relaxation (12 atoms, 5×5×5 k-mesh, 6 steps): 9 s on 16 vCPUs (Intel Xeon).", "r²SCAN single point with band energies (12 atoms, 135 k-points, bands at 242 k-points): 16 s on 16 vCPUs (Intel Xeon).", "r²SCAN single point with band energies (12 atoms, 135 k-points, bands at 31 k-points): 16 s on 4 vCPUs (Intel Xeon).", "r²SCAN+SOC single point with band energies, 2 runs (12 atoms, 84 k-points): 14 s (bands at 13 k-points) and 17 s (with a search for the band edges over many further k-points) on 16 vCPUs (Intel Xeon).", "Together these used 23 vCPU-minutes."]}}